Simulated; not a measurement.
{"formula": "Hf4ZnAlC2", "space_group": "P-6m2", "property": "Bader charges", "method": {"name": "r²SCAN, with Bader's analysis of the density", "program": "our DFT code", "known_error": "In our tests on over 100 crystals, our DFT code's and VASP's mean charges of an element differed by 0.01 e in the median, and by about 0.3 e at most, in perchlorates, where our DFT code's match a calculation with all the electrons."}, "notes": ["Sites are numbered by element in the order of the structure's list, and are given only where an element's atoms differ by 0.05 e or more.", "A Bader charge is not an oxidation state: in a salt it's usually smaller, and in an alloy it also counts how the atoms share the space.", "Our own script averages the atoms' charges, and gives any maximum of the density on a bond between two like atoms of a non-metal or metalloid to those atoms.", "Electrons between the atoms, as in an electride, count as an atom's unless the density has a maximum there.", "The values leave out spin–orbit coupling."], "values": {"mean_charges_e": {"Hf": 1.61, "Zn": -1.03, "Al": -0.9, "C": -2.25}, "charges_of_unlike_sites_e": {"Hf1": 1.57, "Hf2": 1.65}, "mean_basin_volumes_Å3": {"Hf": 14.1, "Zn": 23.3, "Al": 24.1, "C": 13.8}}, "structure": {"cell": {"a": 3.26, "c": 14.278}, "sites": [["Hf", "2g", 0, 0, 0.3365], ["Hf", "2h", "1/3", "2/3", 0.1604], ["Zn", "1a", 0, 0, 0], ["Al", "1d", "1/3", "2/3", 0.5], ["C", "2i", "2/3", "1/3", 0.2483]], "relaxed_in": "r²SCAN", "starting_structure": "a calculated one from the Open Quantum Materials Database"}, "ground_state": {"method": "r²SCAN", "program": "our DFT code", "energy_above_hull_meV_per_atom": 68, "magnetic_order": "none"}, "run_times": {"this_property": ["Our DFT code, r²SCAN single point with Bader charges (8 atoms, 900 k-points): 50 s on 4 vCPUs (AMD EPYC)."]}}